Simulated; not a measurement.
{"formula": "RbBi2Br7", "space_group": "P-1", "property": "band gap", "method": {"name": "HSE06, without phonons or spin–orbit coupling, but for the values that name the coupling", "program": "dft", "known_error": "In our tests on 56 compounds of Tl, Pb or Bi, HSE06 without spin–orbit coupling missed the measured gap by 0.5 eV on average, and was usually too wide."}, "notes": ["The change that spin–orbit coupling makes to the gap is from HSE06 made self-consistent with it.", "In our tests on 16 gaps under 4 eV, HSE06 with the coupling was 0.2 eV narrower than measured on average, and it can be 1 eV narrower in an ionic crystal.", "Coordinates of k are in the reciprocal axes of the conventional cell."], "values": {"band_gap_eV": 3.7, "gap_type": "indirect", "valence_top_at": "zone-boundary point k = (0, 0.5, 0.5)", "conduction_bottom_at": "Γ", "least_direct_gap_eV": 3.74, "least_direct_gap_at": "Γ", "band_gap_with_spin_orbit_eV": 2.86, "gap_type_with_spin_orbit": "indirect, but nearly direct", "least_direct_gap_with_spin_orbit_eV": 2.88}, "structure": {"cell": {"a": 7.459, "b": 9.521, "c": 10.451, "alpha": 75.66, "beta": 84.46, "gamma": 76.63}, "sites": [["Rb", "2i", 0.1072, 0.1397, 0.1963], ["Bi", "2i", 0.1897, 0.292, 0.5663], ["Bi", "2i", 0.3715, 0.643, 0.1224], ["Br", "2i", -0.0057, 0.7809, 0.1599], ["Br", "2i", 0.135, 0.6244, 0.5713], ["Br", "2i", 0.2263, 0.0092, 0.5561], ["Br", "2i", 0.2481, 0.4881, 0.947], ["Br", "2i", 0.382, 0.876, 0.9208], ["Br", "2i", 0.3872, 0.3417, 0.328], ["Br", "2i", 0.4541, 0.7987, 0.2986]], "relaxed_in": "r²SCAN+rVV10", "starting_structure": "a calculated one from the Materials Project"}, "ground_state": {"method": "r²SCAN+rVV10", "program": "dft", "energy_above_hull_meV_per_atom": 6, "band_gap_eV": 3.19, "band_gap_with_spin_orbit_eV": 2.41, "magnetic_order": "none"}, "run_times": {"this_property": ["HSE06 single point with band energies, 2 runs (20 atoms, 8 k-points): 25 s (bands at 2 k-points) and 36 s (bands at 7 k-points) on 32 vCPUs (AMD EPYC).", "HSE06+SOC single point with band energies (20 atoms, 8 k-points, bands at 2 k-points): 2.5 min on 32 vCPUs (AMD EPYC).", "Together these used 1.9 vCPU-hours."]}}